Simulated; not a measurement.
{"formula": "Ca2IBr3", "space_group": "P-3m1", "property": "spin–orbit splittings at the band edges", "method": {"name": "r²SCAN with spin–orbit coupling", "program": "dft", "known_error": "In our tests on 11 semiconductors with no atom heavier than tellurium, r²SCAN's split-off energies were typically 5% under the measured ones (in Carrier and Wei, arXiv:cond-mat/0403409), while its gaps are usually too narrow, and its spin splittings have had only one test against measurement (Sakano et al., arXiv:1205.3005)."}, "notes": ["The bands, and so the gap, were made self-consistent with spin–orbit coupling, with no atom moved.", "The crystal has an inversion, which with time reversal keeps every level twofold, so no band's spins are split.", "The remaining notes are on the crystal's structure and ground state.", "The gap of a halide in r²SCAN+rVV10 is typically 25 to 35% too narrow, by our tests.", "With spin–orbit coupling a gap in r²SCAN+rVV10 is usually too narrow, so it needn't be nearer the real one than the gap without."], "values": {"r²SCAN_gap_without_the_coupling_eV": 4.58, "r²SCAN_gap_with_the_coupling_eV": 4.39, "valence_top_at": "Γ", "conduction_bottom_at": "Γ", "valence_spin_splitting_meV": 0, "valence_spin_splitting_coefficient_α_eV_Å": 0, "conduction_spin_splitting_meV": 0, "conduction_spin_splitting_coefficient_α_eV_Å": 0}, "structure": {"cell": {"a": 8.55, "c": 6.557}, "sites": [["Ca", "1a", 0, 0, 0], ["Ca", "3e", 0.5, 0, 0], ["I", "2d", "1/3", "2/3", 0.2861], ["Br", "6i", 0.1668, 0.8332, 0.7667]], "relaxed_in": "r²SCAN+rVV10", "starting_structure": "a calculated one from the Alexandria database"}, "ground_state": {"method": "r²SCAN+rVV10", "program": "dft", "energy_above_hull_meV_per_atom": 7, "magnetic_order": "none"}, "notes_on_the_results": {"notes": ["Without the coupling, the valence edge at Γ has three levels within 217 meV. With it, the second pair of levels there lies 148 meV lower than the first, and the third 601 meV lower. The closest fit to one threefold level has a split-off energy of 501 meV. That doesn't count as a value, since without the coupling another level lies 453 meV lower, and the coupling here may be strong enough to mingle the two.", "Without the coupling, the conduction edge at Γ has three levels within 106 meV. With it, the second pair of levels there lies 105 meV higher than the first, and the third 108 meV higher. The closest fit to one threefold level has a split-off energy of 3.9 meV. That doesn't count as a value, since unrelated levels can fit so small an energy by chance."]}, "run_times": {"this_property": ["r²SCAN single point, 2 runs (12 atoms): 9 s (36 k-points) and 24 s (150 k-points) on 4 vCPUs (Intel Xeon).", "r²SCAN single point with band energies (12 atoms, 36 k-points, bands at 57 k-points): 14 s on 16 vCPUs (Intel Xeon).", "r²SCAN single point with band energies (12 atoms, 36 k-points, bands at 4 k-points): 15 s on 4 vCPUs (Intel Xeon).", "r²SCAN+SOC single point with band energies (12 atoms, 36 k-points, with a search for the band edges over many further k-points): 14 s on 16 vCPUs (Intel Xeon).", "Together these used 11 vCPU-minutes."]}}